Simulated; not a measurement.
{"formula": "Au6Zn2In", "space_group": "C2/m", "property": "electric field gradients and quadrupole couplings", "method": {"name": "r²SCAN", "program": "dft", "known_error": "These runs use's own PAW data, which differ from the ground state's."}, "notes": ["The gradients are for atoms at rest. Vzz is the tensor's principal value of largest size. A coupling is the size of eQVzz/h, for the isotope's tabulated quadrupole moment Q (Stone, IAEA, INDC(NDS)-0833, 2021). A site's number counts its element's sites in the structure's order.", "Spin–orbit coupling is left out, which can move the gradients at and beside Au and In. In our tests it moved some heavy elements' by next to nothing, and Bi's in Bi₂Se₃ by over half."], "caution": "Some of these results are doubtful; see the notes after them.", "structure": {"cell": {"a": 11.937, "b": 4.315, "c": 8.025, "beta": 123.52}, "sites": [["Au", "4i", 0.0746, 0, 0.4134], ["Au", "4i", 0.2729, 0, 0.3424], ["Au", "4i", 0.4242, 0, 0.1576], ["Zn", "4i", 0.201, 0, 0.8163], ["In", "2a", 0, 0, 0]], "relaxed_in": "r²SCAN", "starting_structure": "a calculated one from the Alexandria database"}, "values": {"sites": {"Au1": {"Vzz_1e21_V_per_m2": 6.97, "asymmetry": 0.55, "Vzz_axis": "along b", "isotope": "197Au", "quadrupole_coupling_size_MHz": 92.2, "highest_NQR_line_MHz": 48.4}, "Au2": {"Vzz_1e21_V_per_m2": 10.4, "asymmetry": 0.4, "Vzz_axis": "at 71° to its shortest bond (to Zn)", "isotope": "197Au", "quadrupole_coupling_size_MHz": 138, "highest_NQR_line_MHz": 70.9}, "Au3": {"Vzz_1e21_V_per_m2": -8.35, "asymmetry": 0.48, "Vzz_axis": "along b", "isotope": "197Au", "quadrupole_coupling_size_MHz": 110, "highest_NQR_line_MHz": 57.3}, "Zn": {"Vzz_1e21_V_per_m2": 3.42, "asymmetry": 0.09, "isotope": "67Zn", "quadrupole_coupling_size_MHz": 10.1, "highest_NQR_line_MHz": 3.02}, "In": {"Vzz_1e21_V_per_m2": -9.47, "asymmetry": 0.51, "isotope": "115In", "quadrupole_coupling_size_MHz": 177, "highest_NQR_line_MHz": 28.8}}}, "ground_state": {"method": "r²SCAN", "program": "dft", "energy_above_hull_meV_per_atom": 81, "magnetic_order": "none"}, "notes_on_the_results": {"notes": ["By Löwdin's projections in the DFT code, Au1's d orbitals hold 9.75 electrons, and dxy + dx²−y² − (dxz + dyz)/2 − dz² is −0.03, with z along the axis of Vzz; Au2's d orbitals hold 9.77 electrons, and dxy + dx²−y² − (dxz + dyz)/2 − dz² is 0.00, with z along the axis of Vzz; Au3's d orbitals hold 9.75 electrons, and dxy + dx²−y² − (dxz + dyz)/2 − dz² is +0.02, with z along the axis of Vzz. These counts move charge from anions to cations, so they compare only between sites with like neighbours, and to about 0.03 electron. A positive imbalance makes Vzz more positive, but uneven p orbitals, which aren't counted, often outweigh it.", "The gradient at Au1, Au2 and Au3 is less sure than the known error says. Those of linear gold(I) were 11 to 38% too small, and those of square-planar gold(III) up to 1.9 mm/s off, most of all where the measured one is near zero.", "At Zn and In, a coarser mesh of k-points may change the gradient by up to a quarter, or by 0.04 × 10²¹ V/m² where it is small."]}, "run_times": {"this_property": ["r²SCAN single point with electric field gradients (9 atoms, 2,400 k-points): 70 s on 16 vCPUs (Intel Xeon).", "r²SCAN single point with electric field gradients on a coarser k-mesh as a check (9 atoms, 1,080 k-points): 2.7 min on 4 vCPUs (Intel Xeon).", "r²SCAN single point (9 atoms, 540 k-points): 27 s on 16 vCPUs (Intel Xeon).", "Together these used 37 vCPU-minutes."]}}